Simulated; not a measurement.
{"formula": "SrN2", "space_group": "I4/mmm", "property": "magnetic ordering temperature, exchange couplings and magnons", "method": {"name": "r²SCAN linear response, with a classical Monte Carlo", "program": "The DFT code and UppASD 6.0.2"}, "notes": ["The spins are turned slightly, with all the electrons free to relax, and the energy is mapped on E = −Σ J e·e over pairs of unit vectors, so a positive J favours parallel spins.", "The response is on a k-mesh of 432 points, with 72 empty bands and a smearing of 0.05 eV.", "The Curie–Weiss temperature is much rougher than an ordering temperature, and can have the wrong sign where couplings compete.", "The remaining notes are on the crystal's structure and ground state.", "The measured crystal that matches it was made under high pressure, and may be only metastable at normal pressure.", "r²SCAN makes azides too stable beside N₂. So an azide can seem stable though the real one would release energy by giving off N₂."], "caution": "Some of these results are doubtful; see the notes after them.", "values": {"neel_temperature_K": null}, "structure": {"cell": {"a": 3.832, "c": 6.302}, "sites": [["Sr", "2a", 0, 0, 0], ["N", "4e", 0, 0, 0.4001]], "relaxed_in": "r²SCAN", "starting_structure": "a measured one from the Crystallography Open Database"}, "ground_state": {"method": "r²SCAN", "program": "dft", "energy_above_hull_meV_per_atom": 0, "magnetic_order": "antiferromagnetic"}, "notes_on_the_results": {"notes": ["None of the figures below is given as a value, since its spins lie on molecules or small clusters, whose atoms turn together, and the model takes each atom for a spin of its own.", "In this calculation it has a gap of only 0.09 eV. Its spins are N 0.60 μB, with what they induce around them.", "The chief couplings in meV, each with the first atom's number of such neighbours and how their spins lie: N–N +202.6 (1 at 1.26 Å, parallel), −1.9 (4 at 3.30 Å, opposed), −4.0 (4 at 3.83 Å, parallel), −3.3 (4 at 4.03 Å, parallel), −4.9 (8 at 4.16 Å, opposed), −5.7 (4 at 5.18 Å, opposed).", "All of one atom's couplings add up to: N +272 meV. In such a sum each counts as positive where it favours this order. The model fades them out between 7 and 14 Å, and each sum is of the faded ones, though the chief couplings are given whole. In the model, parallel spins lie 78 meV per spin above this order, with the structure held.", "In the model this order is stable against every small turn, so no spiral, canting or other order lies lower.", "In a classical Monte Carlo (UppASD) it orders at 265 K, against 1050 K in mean field. The Curie–Weiss temperature is +447 K.", "Magnons, by UppASD's linear spin-wave theory without anisotropy: their band is 1610 meV wide, and long waves travel at 180 km/s in the fastest direction and 83 in the slowest.", "The remaining notes are on the crystal's structure and ground state.", "Only some starts reach its moments, and DFT often gives such a metal moments that the real one lacks, so this one's may not be real.", "The ground state's bands, in r²SCAN, touch or overlap only slightly, and that functional can close a real gap."]}, "run_times": {"this_property": ["r²SCAN single point (6 atoms, 150 k-points, spin-polarised, light settings): 6 s on 4 vCPUs (Intel Xeon).", "r²SCAN single point with exchange couplings (6 atoms, 432 k-points, spin-polarised): 3.2 min on 4 vCPUs (AMD EPYC).", "UppASD, classical Heisenberg Monte Carlo temperature scan with the model's ground state and spin waves (4 spins and 1,042 couplings per cell, supercells of some thousands of spins): 16 s on 16 vCPUs (Intel Xeon).", "Together these used 18 vCPU-minutes."]}}